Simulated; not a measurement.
{"formula": "NaAlSi3O8", "space_group": "P-1", "property": "lattice thermal conductivity", "of": {"temperature_K": 300}, "method": {"name": "the phonons' Boltzmann equation with three-phonon, four-phonon and isotope scattering, and wave-like tunnelling between branches, on forces from r²SCAN", "program": "The DFT code, and phono3py 4.13, with our own scripts for the force constants, the four-phonon rates and the isotopes' scattering", "known_error": "In our test of r²SCAN near 300 K on 7 crystals with such strongly damped phonons, it was typically a factor of 1.4 from the measured value, and mostly too low. Our first tests had four-phonon rates from the quartic constants alone. With this record's method, on r²SCAN's or r²SCAN+rVV10's forces from the DFT code, 68 crystals' conductivities near 300 K lay a median of 12% above their measured values, and missed them by a factor of 1.3 on average. Most of those have no molecular ion."}, "notes": ["The conductivity is a mean over directions, for the perfect lattice as it is at 0 K, whether or not that survives to this temperature.", "The force constants were fitted to the forces in 142 randomly displaced supercells, with Born charges found by perturbation theory with r²SCAN.", "The strongest bonds set the cubic forces' share, which says little of a loosely held atom.", "The carriers' medians are weighted by the heat that each mode carries, and that of the free path needn't be the product of the other two. These medians follow whichever modes still carry the heat, so more scattering can raise them.", "Branches are counted from the lowest at each wavevector.", "The phonons' mesh has 245 wavevectors, and a listed mode's share of the heat is that of all its equivalent wavevectors together. The modes nearest Γ also stand for the longer waves that the mesh misses, so their shares, and those of the lowest frequencies, depend on the mesh. The four-phonon rates are sampled at random, so the lifetime and share of a mode that is scattered mostly that way can be far off.", "Tunnelling between branches is in the conductivity, and is left out of the shares of the heat and of the medians.", "An element's sites are numbered in the order in which the structure lists them.", "Wavevectors q are in the reciprocal axes of the conventional cell.", "The remaining notes are on the crystal's structure and ground state.", "The gap in r²SCAN is typically 20 to 30% too narrow, by our tests."], "caution": "Some of these results are doubtful; see the notes after them.", "values": {"conductivity_W_per_m_K": 1.8, "conductivity_by_axis_W_per_m_K": {"a": 2.0, "b": 2.0, "c": 1.8}, "principal_conductivities_W_per_m_K": [1.4, 2.0, 2.1], "isotopically_pure_conductivity_W_per_m_K": 1.8, "conductivity_in_100_nm_grains_W_per_m_K": 1.7, "conductivity_by_axis_within_one_100_nm_grain_W_per_m_K": {"a": 1.9, "b": 1.8, "c": 1.7}, "frequency_below_which_heat_is_carried_in_100_nm_grains_cm-1": {"50%": 159, "90%": 578}, "percent_of_heat_by_the_lowest_three_branches_in_100_nm_grains": 29, "lattice_thermal_diffusivity_mm2_per_s": 0.88, "isochoric_heat_capacity_MJ_per_m3_K": 2.05, "heat_carriers": {"median_free_path_nm": 1.9, "median_speed_km_per_s": 2.2, "median_lifetime_ps": 0.93, "percent_of_heat_capacity_that_carries_half_the_heat": 6.6}, "frequency_below_which_heat_is_carried_cm-1": {"50%": 143, "90%": 571}, "percent_of_heat_by_frequency_cm-1": {"0 to 100": 38, "100 to 200": 20, "200 to 300": 10, "300 to 400": 9, "400 to 500": 8, "500 to 600": 8, "600 to 700": 4, "over 700": 3}, "percent_of_heat_by_branch": {"1": 10, "2": 18, "3": 6, "4": 1, "5": 1, "6": 2, "7 to 78": 62}, "modes_that_carry_the_most_heat": [{"branch": 2, "at": "q = (1/7, −1/7, 0)", "equivalent_wavevectors": 2, "frequency_cm-1": 40, "speed_km_per_s": 5.0, "lifetime_ps": 14, "percent_of_heat": 4.9}, {"branch": 2, "at": "q = (0, 1/7, 0)", "equivalent_wavevectors": 2, "frequency_cm-1": 30, "speed_km_per_s": 3.9, "lifetime_ps": 16, "percent_of_heat": 3.2}, {"branch": 2, "at": "q = (1/7, 0, 0)", "equivalent_wavevectors": 2, "frequency_cm-1": 25, "speed_km_per_s": 3.3, "lifetime_ps": 12, "percent_of_heat": 1.8}, {"branch": 2, "at": "q = (1/7, 1/7, −1/5)", "equivalent_wavevectors": 2, "frequency_cm-1": 55, "speed_km_per_s": 5.8, "lifetime_ps": 3.1, "percent_of_heat": 1.6}, {"branch": 2, "at": "q = (1/7, 0, −1/5)", "equivalent_wavevectors": 2, "frequency_cm-1": 47, "speed_km_per_s": 4.5, "lifetime_ps": 4.0, "percent_of_heat": 1.4}, {"branch": 1, "at": "q = (1/7, 0, −1/5)", "equivalent_wavevectors": 2, "frequency_cm-1": 37, "speed_km_per_s": 3.4, "lifetime_ps": 6.9, "percent_of_heat": 1.3}, {"branch": 1, "at": "q = (0, 1/7, −1/5)", "equivalent_wavevectors": 2, "frequency_cm-1": 30, "speed_km_per_s": 3.4, "lifetime_ps": 6.5, "percent_of_heat": 1.3}, {"branch": 1, "at": "q = (0, 0, 1/5)", "equivalent_wavevectors": 2, "frequency_cm-1": 30, "speed_km_per_s": 2.8, "lifetime_ps": 9.2, "percent_of_heat": 1.1}], "heat_capacity_weighted_anharmonic_linewidth_percent_of_frequency": 4.4, "cubic_forces_at_classical_thermal_displacements_percent_of_harmonic": 13, "four_phonon_percent_of_heat_carrying_phonons_scattering": 21, "tunnelling_percent_of_conductivity": 34}, "measured": ["The measured thermal conductivity of the lattice is 2.35 W/(m K), at 300 K (quoted by Gail and Trieloff, arXiv:1804.00574, 2018).", "Defects scatter too, so a real sample's value tends to lie below a perfect crystal's.", "Measured: thermal conductivity 2.2 W/(m K) (albite, 298 K, average of literature measurements, mostly 20-35 C).", "Measured: thermal conductivity 2.31 W/(m K) (albite, 293 K).", "Measured: thermal conductivity 2.3 W/(m K) (albite).", "Measured: thermal conductivity 2.349 W/(m K) (300 K).", "Measured: thermal conductivity 2.3 W/(m K) (albite, bulk average, natural mineral, from water-saturated powder, needle probe).", "Measured: thermal conductivity 2.37 W/(m K) (albite, average over directions).", "Measured: thermal conductivity 2.31 W/(m K) (albite, 298 K, natural mineral, Ab99An1)."], "structure": {"cell": {"a": 7.174, "b": 7.429, "c": 7.714, "alpha": 115.16, "beta": 107.47, "gamma": 100.48}, "sites": [["Na", "2i", 0.1448, 0.2747, 0.2521], ["Al", "2i", 0.2077, 0.842, 0.1764], ["Si", "2i", 0.237, 0.1823, 0.8252], ["Si", "2i", 0.3123, 0.5807, 0.7996], ["Si", "2i", 0.3595, 0.7965, 0.5599], ["O", "2i", 0.0338, 0.1225, 0.8656], ["O", "2i", 0.1898, 0.7063, 0.9198], ["O", "2i", 0.2245, 0.3288, 0.7176], ["O", "2i", 0.2599, 0.9683, 0.6704], ["O", "2i", 0.2679, 0.7081, 0.3108], ["O", "2i", 0.278, 0.5902, 0.5848], ["O", "2i", 0.3892, 0.1025, 0.3198], ["O", "2i", 0.4376, 0.317, 0.0538]], "relaxed_in": "r²SCAN", "starting_structure": "a measured one from the Crystallography Open Database"}, "ground_state": {"method": "r²SCAN", "program": "dft", "energy_above_hull_meV_per_atom": 0, "magnetic_order": "none"}, "notes_on_the_results": {"notes": ["The isotopes' scattering is by Tamura's formula, with each atom's density of modes from our own sum over 12,820 wavevectors, in place of phono3py's widths.", "The four-phonon rates are our own sum of the golden rule. Beside the quartic constants, their amplitude has the cubic ones in second order, which cancel much of the quartic term where stiff bonds swing.", "Resonances, which the three-phonon rates already count, are subtracted from the four-phonon ones, and a rate that then falls below zero is set to zero.", "The direction of the lowest principal value lies 14° from the normal to a and b.", "The conductivity would be 33% higher without four-phonon scattering, and unchanged in the relaxation-time approximation.", "Our own correction for the longest sound waves, which phono3py's mesh samples poorly, gives 7% of the conductivity.", "The grains' walls are taken to scatter every phonon. The conductivity in grains includes 0.62 W/(m K) of tunnelling, which was calculated again with the walls' scattering added to the modes' widths. The values by axis within one grain include tunnelling.", "Tunnelling isn't calculated again for the mean values without four-phonon scattering and with one isotope of each element, but is held at 0.61 W/(m K).", "By the fitted force constants, the lowest optical mode at Γ is 64 cm⁻¹, with 46% of its kinetic energy on Na, 42% on O (16% on O4) and 12% on Si; and the lowest mode of the waves that double the cell, at q = (1/2, 0, 0), is 44 cm⁻¹, with 46% of its kinetic energy on Na, 40% on O (14% on O4) and 13% on Si. A mode can be low because its atoms are heavy, so these shares needn't show which atom is held most loosely.", "At 300 K its phonons are strongly damped. Heat then also shifts their frequencies, which is left out, and can change the value by a third or more.", "A separate calculation of its harmonic spectrum, by frozen waves, found no imaginary mode at its own wavevectors."]}, "run_times": {"this_property": ["Drawing of randomly displaced supercells: 8 s on 4 vCPUs (Intel Xeon).", "r²SCAN single point, 144 runs: from 4 s (78 atoms, 4 k-points) to 22 s (130 atoms, 9 k-points) on 16 vCPUs (AMD EPYC), summing to 23 min.", "r²SCAN single point, 2 runs (78 atoms, 2 k-points): 12 to 13 s each on 4 vCPUs (AMD EPYC).", "r²SCAN DFPT permittivity and Born charges with their ground state (26 atoms, 36 k-points, further k-points of its own for the field's response): 21 s on 16 vCPUs (AMD EPYC).", "phono3py and our own script, phonon Boltzmann transport with three-phonon scattering and randomly sampled four-phonon processes, after a fit of force constants to given forces (26 atoms, 245 three-phonon q-points): 41 min on 16 vCPUs (AMD EPYC).", "Together these used 17 vCPU-hours."]}}